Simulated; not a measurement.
{"formula": "Sc4IrPd3", "space_group": "P4/mmm", "property": "orbital make-up of the electronic states", "method": {"name": "r²SCAN, with Löwdin's projections of the states", "program": "our DFT code", "known_error": "In our tests on 61 crystals, our DFT code and VASP agreed within 0.05 eV on a centre and 1 point on a share nine times in ten, but another choice of orbitals often changes a share by 10 to 60% of itself, and typically moves a centre by 0.1 eV, or by 0.3 for an early metal's d and 0.7 for a metal's p."}, "notes": ["Our DFT code projects the states on free atoms' orbitals, made orthogonal by Löwdin's method, and our own script averages over energy, so counts and shares are approximate.", "A shell's centre is the mean energy of the middle 80% of its filled states, over all its element's atoms, and its marks are the means around their 10% and 90% points. Its count includes its share of the bonds, so a formally empty shell has one too.", "Energies are from the Fermi level, and states are counted down to −12 eV, or −17 for Sc 3d. A shell may have gaps between its marks, so its centre is a mean and needn't be a level. Weight in a distant band can pull a mark far out, and the centre too.", "Densities of states are of both spins, and are converged to about 5%, except beside narrow peaks and in dips. Those at the Fermi level are averaged over about 0.1 eV, so beside a steep edge they take in its tail.", "The rest of the states lies in shells that aren't named, such as most elements' outer s, or in no orbital, as between the atoms. Most metals' empty p shells aren't projected on, so their neighbours' counts and shares take in part of that weight.", "The d shell of Sc is wide enough to take in part of the neighbours' states, so its weight in the filled states and at the Fermi level can be too high.", "These states are calculated without spin–orbit coupling, which would split Ir 5d."], "caution": "The crystal's structure or ground state is in some doubt; see the notes after the results.", "values": {"filled_shells": {"Sc 3d": {"electrons_per_atom": 1.8, "centre_eV": -2.69, "lower_mark_eV": -4.7, "upper_mark_eV": -0.4}, "Ir 5d": {"electrons_per_atom": 8.1, "centre_eV": -3.23, "lower_mark_eV": -4.6, "upper_mark_eV": -2.0}, "Pd 4d": {"electrons_per_atom": 9.3, "centre_eV": -3.72, "lower_mark_eV": -4.6, "upper_mark_eV": -2.5}}, "states_at_the_fermi_level_per_eV_per_atom": 0.56, "mean_states_per_eV_per_atom_in_ranges_from_the_fermi_level": {"−1.5 to 0 eV": 0.42, "−0.3 to 0 eV": 0.52, "0 to 0.3 eV": 0.62, "0 to 1.5 eV": 1.01}, "shares_at_the_fermi_level_percent": {"Sc 3d": 48, "Pd 4d": 12, "Ir 5d": 12, "the rest": 28}, "states_at_the_fermi_level_per_eV_per_atom_of_its_element": {"Sc 3d": 0.54, "Ir 5d": 0.52, "Pd 4d": 0.19}}, "structure": {"cell": {"a": 3.239, "c": 13.363}, "sites": [["Sc", "2g", 0, 0, 0.1206], ["Sc", "2g", 0, 0, 0.3738], ["Ir", "1c", 0.5, 0.5, 0], ["Pd", "1d", 0.5, 0.5, 0.5], ["Pd", "2h", 0.5, 0.5, 0.2479]], "relaxed_in": "r²SCAN", "starting_structure": "a calculated one from the Alexandria database"}, "ground_state": {"method": "r²SCAN", "program": "our DFT code", "energy_above_hull_meV_per_atom": 11, "magnetic_order": "ferromagnetic", "kind_of_order_is_decided_in_this_method": false}, "notes_on_the_results": {"notes": ["Within 1.5 eV of the Fermi level the density of states, per eV and atom and averaged over about 0.1 eV, is highest (1.51) at +1.15 eV. Within 1.5 eV of the Fermi level it is lowest (0.33) at the lower end of that range.", "The remaining notes are on the crystal's structure and ground state.", "The magnetic order is undecided, since the lowest states are too close to rank with confidence. DFT often gives a metal weak moments that the real one lacks, so this one's may not be real."]}, "run_times": {"this_property": ["Our DFT code, r²SCAN single point with density of states, 4 runs (8 atoms, 2,000-point k-mesh for the density of states, spin-polarised): from 26 s (363 k-points) to 69 s (1,156 k-points) on 16 vCPUs (AMD EPYC), summing to 3.2 min."]}}